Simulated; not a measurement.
{"series": "dissociative adsorption, as the site changes (reaction: SiH₂I₂(g) → SiH₂I* + I*; crystal: Si; face: (001)-2×1; cover of the other sites: H)", "what_changes": "the site", "about": "These values are gathered from the members' own records, and the series may have further members that aren't given here. A pair of members is compared in the methods that have both. The methods disagree on it if two put it in opposite orders, each by more than any stated margin, and it's otherwise too close to tell if one is within that margin. Signs are counted likewise. A percentage is null where the mean size is within the margin. Agreement between methods doesn't show that they're right.", "quantities": [{"quantity": "the adsorption energy, in eV", "methods_and_checks": [{"for": ["at neighbouring atoms of two dimers in one row (bare Si and bare Si)"], "about": "Plane-wave PAW DFT on slabs in the DFT code, with no zero-point terms. A learned potential proposed the structures, r²SCAN+rVV10 converged them, and any other method is a single point on those. This sort of step missed our check against measurements. Against 3 measured activation energies of hydrides' and HCl's sticking on Si(001) and Ge(001), with zero-point terms added and the lowest of our mechanisms for each, r²SCAN+rVV10 was off by 0.33 eV on average (98% of their mean size), and too low in each. On the same structures the error was 0.26 eV (77%) in HSE06-D3(BJ), 0.21 eV (62%) in rev-vdW-DF2, 0.19 eV (57%) in RPBE. An apparent activation energy of sticking is only a rough measure of the saddle's energy from the gas. RPBE has no dispersion term, so can put a state that dispersion binds, as it does a large adsorbed molecule, far too high. The methods' agreement is therefore also counted without it."}, {"for": ["at the two atoms of one dimer (bare Si and bare Si)"], "about": "Plane-wave PAW DFT on slabs in the DFT code, with no zero-point terms. A learned potential proposed the structures, r²SCAN+rVV10 converged them, and any other method is a single point on those. This sort of step missed our check against measurements. Against 3 measured activation energies of hydrides' and HCl's sticking on Si(001) and Ge(001), with zero-point terms added and the lowest of our mechanisms for each, r²SCAN+rVV10 was off by 0.33 eV on average (98% of their mean size), and too low in each. On the same structures the error was 0.26 eV (77%) in HSE06-D3(BJ), 0.21 eV (62%) in rev-vdW-DF2, 0.19 eV (57%) in RPBE. An apparent activation energy of sticking is only a rough measure of the saddle's energy from the gas. RPBE has no dispersion term, so can put a state that dispersion binds, as it does a large adsorbed molecule, far too high. The methods' agreement is therefore also counted without it. A value “on a cluster” is a hybrid's on the slab, corrected to the named method on a cluster that is cut from it, and so isn't independent of that hybrid's."}], "members": [{"member": "at neighbouring atoms of two dimers in one row (bare Si and bare Si)", "note": "Its own record lists a doubt.", "r²SCAN+rVV10": -0.51, "HSE06-D3(BJ)": -0.83, "rev-vdW-DF2": -0.73, "RPBE": 0.14}, {"member": "at the two atoms of one dimer (bare Si and bare Si)", "r²SCAN+rVV10": -0.66, "HSE06-D3(BJ)": -0.91, "rev-vdW-DF2": -0.65, "RPBE": 0.0, "ωB97M-V on a cluster": -0.81}], "agreement": {"margin": 0.03, "all methods but RPBE and ωB97M-V on a cluster": {"on_each_member's_sign": {"agree": 2, "disagree": 0}, "on_each_pair's_order": {"agree": 0, "disagree": 1}}, "all methods": {"on_each_member's_sign": {"agree": 0, "disagree": 1, "too_close_to_tell": 1}, "on_each_pair's_order": {"agree": 0, "disagree": 1}}, "HSE06-D3(BJ) against r²SCAN+rVV10": {"on_each_member's_sign": {"agree": 2, "disagree": 0}, "on_each_pair's_order": {"agree": 1, "disagree": 0}, "mean_difference": -0.285, "mean_absolute_difference_as_percent_of_the_mean_size": 48.7, "mean_absolute_difference_in_changes_between_members_as_percent_of_their_mean_size": 46.7}, "rev-vdW-DF2 against r²SCAN+rVV10": {"on_each_member's_sign": {"agree": 2, "disagree": 0}, "on_each_pair's_order": {"agree": 0, "disagree": 1}, "mean_difference": -0.105, "mean_absolute_difference_as_percent_of_the_mean_size": 19.7, "mean_absolute_difference_in_changes_between_members_as_percent_of_their_mean_size": 153.3}, "RPBE against r²SCAN+rVV10": {"on_each_member's_sign": {"agree": 0, "disagree": 1, "too_close_to_tell": 1}, "on_each_pair's_order": {"agree": 1, "disagree": 0}, "mean_difference": 0.655, "mean_absolute_difference_as_percent_of_the_mean_size": 112.0, "mean_absolute_difference_in_changes_between_members_as_percent_of_their_mean_size": 6.7}}}, {"quantity": "the reaction energy, in eV", "methods_and_checks": [{"for": ["at neighbouring atoms of two dimers in one row (bare Si and bare Si)"], "about": "Plane-wave PAW DFT on slabs in the DFT code, with no zero-point terms. A learned potential proposed the structures, r²SCAN+rVV10 converged them, and any other method is a single point on those. This sort of step missed our check against measurements. Against 3 measured activation energies of hydrides' and HCl's sticking on Si(001) and Ge(001), with zero-point terms added and the lowest of our mechanisms for each, r²SCAN+rVV10 was off by 0.33 eV on average (98% of their mean size), and too low in each. On the same structures the error was 0.26 eV (77%) in HSE06-D3(BJ), 0.21 eV (62%) in rev-vdW-DF2, 0.19 eV (57%) in RPBE. An apparent activation energy of sticking is only a rough measure of the saddle's energy from the gas. RPBE has no dispersion term, so can put a state that dispersion binds, as it does a large adsorbed molecule, far too high. The methods' agreement is therefore also counted without it."}, {"for": ["at the two atoms of one dimer (bare Si and bare Si)"], "about": "Plane-wave PAW DFT on slabs in the DFT code, with no zero-point terms. A learned potential proposed the structures, r²SCAN+rVV10 converged them, and any other method is a single point on those. This sort of step missed our check against measurements. Against 3 measured activation energies of hydrides' and HCl's sticking on Si(001) and Ge(001), with zero-point terms added and the lowest of our mechanisms for each, r²SCAN+rVV10 was off by 0.33 eV on average (98% of their mean size), and too low in each. On the same structures the error was 0.26 eV (77%) in HSE06-D3(BJ), 0.21 eV (62%) in rev-vdW-DF2, 0.19 eV (57%) in RPBE. An apparent activation energy of sticking is only a rough measure of the saddle's energy from the gas. RPBE has no dispersion term, so can put a state that dispersion binds, as it does a large adsorbed molecule, far too high. The methods' agreement is therefore also counted without it. A value “on a cluster” is a hybrid's on the slab, corrected to the named method on a cluster that is cut from it, and so isn't independent of that hybrid's."}], "members": [{"member": "at neighbouring atoms of two dimers in one row (bare Si and bare Si)", "note": "Its own record lists a doubt.", "r²SCAN+rVV10": -2.83, "HSE06-D3(BJ)": -3.2, "rev-vdW-DF2": -2.84, "RPBE": -1.88}, {"member": "at the two atoms of one dimer (bare Si and bare Si)", "r²SCAN+rVV10": -2.77, "HSE06-D3(BJ)": -3.06, "rev-vdW-DF2": -2.59, "RPBE": -1.82, "ωB97M-V on a cluster": -2.94}], "agreement": {"margin": 0.03, "all methods but RPBE and ωB97M-V on a cluster": {"on_each_member's_sign": {"agree": 2, "disagree": 0}, "on_each_pair's_order": {"agree": 1, "disagree": 0}}, "all methods": {"on_each_member's_sign": {"agree": 2, "disagree": 0}, "on_each_pair's_order": {"agree": 1, "disagree": 0}}, "HSE06-D3(BJ) against r²SCAN+rVV10": {"on_each_member's_sign": {"agree": 2, "disagree": 0}, "on_each_pair's_order": {"agree": 1, "disagree": 0}, "mean_difference": -0.33, "mean_absolute_difference_as_percent_of_the_mean_size": 11.8, "mean_absolute_difference_in_changes_between_members_as_percent_of_their_mean_size": 133.3}, "rev-vdW-DF2 against r²SCAN+rVV10": {"on_each_member's_sign": {"agree": 2, "disagree": 0}, "on_each_pair's_order": {"agree": 1, "disagree": 0}, "mean_difference": 0.085, "mean_absolute_difference_as_percent_of_the_mean_size": 3.4, "mean_absolute_difference_in_changes_between_members_as_percent_of_their_mean_size": 316.7}, "RPBE against r²SCAN+rVV10": {"on_each_member's_sign": {"agree": 2, "disagree": 0}, "on_each_pair's_order": {"agree": 1, "disagree": 0}, "mean_difference": 0.95, "mean_absolute_difference_as_percent_of_the_mean_size": 33.9, "mean_absolute_difference_in_changes_between_members_as_percent_of_their_mean_size": 0.0}}}]}